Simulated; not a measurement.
{"series": "A radical breaks one of a surface atom's bonds (the etchant: H; the atom's end groups: F₂; the atom's bonds to the solid: 2; the atom that the radical attacks: the reacting one; the earlier steps: 1 × HF; the kind of bond: one to the solid)", "what_changes": "the surface and its site", "about": "These values are gathered from the members' own records, and the series may have further members that aren't given here. A pair of members is compared in the methods that have both. The methods disagree on it if two put it in opposite orders, each by more than any stated margin, and it's otherwise too close to tell if one is within that margin. Signs are counted likewise. A percentage is null where the mean size is within the margin. Agreement between methods doesn't show that they're right.", "quantities": [{"quantity": "the barrier from the lowest earlier minimum on the surface to the saddle, in eV", "methods_and_checks": [{"for": ["α-cristobalite SiO₂(101) with 4.9 F per nm²; site 1; (*O)₂SiF₂; bond to *O (a back bond)", "α-cristobalite SiO₂(101) with 4.9 single silanols per nm²; site 1; (*O)₂SiF₂; bond to *O (a back bond)"], "about": "Plane-wave PAW DFT on slabs in the DFT code, with no zero-point terms. A learned potential proposed the structures, r²SCAN+rVV10 converged them, and any other method is a single point on those. For five abstractions of H from silanes and germane by H or Br atoms in the gas, whose measured activation energies are 0.03 to 0.22 eV, r²SCAN+rVV10 and HSE06-D3(BJ) gave no barrier, and CCSD(T) on r²SCAN+rVV10's paths was 67% too low, so all missed our mark. The highest step of one atom's removal didn't predict the measured activation energies of eight whole etches of Si and SiO₂, and missed our mark. Three of those, all by halogens or their atoms, had a stage for which no path to a stable product was found, and the other five were off by 0.8 eV on average (about 80%). RPBE has no dispersion term, so can put a state that dispersion binds, as it does a large adsorbed molecule, far too high. The methods' agreement is therefore also counted without it. A value “on a cluster” is a hybrid's on the slab, corrected to the named method on a cluster that is cut from it, and so isn't independent of that hybrid's."}, {"for": ["β-Si₃N₄(0001) with 6.0 NH₂ and 6.0 NH per nm²; site 1; (*N)₂SiF₂; bond to *N (a back bond)"], "about": "Plane-wave PAW DFT on slabs in the DFT code, with no zero-point terms. A learned potential proposed the structures, r²SCAN+rVV10 converged them, and any other method is a single point on those. For five abstractions of H from silanes and germane by H or Br atoms in the gas, whose measured activation energies are 0.03 to 0.22 eV, r²SCAN+rVV10 and HSE06-D3(BJ) gave no barrier, and CCSD(T) on r²SCAN+rVV10's paths was 67% too low, so all missed our mark. The highest step of one atom's removal didn't predict the measured activation energies of eight whole etches of Si and SiO₂, and missed our mark. Three of those, all by halogens or their atoms, had a stage for which no path to a stable product was found, and the other five were off by 0.8 eV on average (about 80%). RPBE has no dispersion term, so can put a state that dispersion binds, as it does a large adsorbed molecule, far too high. The methods' agreement is therefore also counted without it."}], "members": [{"member": "α-cristobalite SiO₂(101) with 4.9 F per nm²; site 1; (*O)₂SiF₂; bond to *O (a back bond)", "note": "Its own record lists a doubt.", "r²SCAN+rVV10": 2.27, "CCSD(T) on a cluster": 2.98, "HSE06-D3(BJ)": 2.59, "rev-vdW-DF2": 1.89, "RPBE": 1.93, "ωB97M-V on a cluster": 2.82}, {"member": "α-cristobalite SiO₂(101) with 4.9 single silanols per nm²; site 1; (*O)₂SiF₂; bond to *O (a back bond)", "note": "Its own record lists a doubt.", "r²SCAN+rVV10": 2.22, "CCSD(T) on a cluster": 2.92, "HSE06-D3(BJ)": 2.53, "rev-vdW-DF2": 1.82, "RPBE": 1.85, "ωB97M-V on a cluster": 2.67}, {"member": "β-Si₃N₄(0001) with 6.0 NH₂ and 6.0 NH per nm²; site 1; (*N)₂SiF₂; bond to *N (a back bond)", "note": "Its own record lists a doubt.", "r²SCAN+rVV10": 0.44, "HSE06-D3(BJ)": 0.59, "rev-vdW-DF2": 0.27, "RPBE": 0.16}], "agreement": {"margin": 0.03, "all methods but CCSD(T) on a cluster and RPBE and ωB97M-V on a cluster": {"on_each_member's_sign": {"agree": 3, "disagree": 0}, "on_each_pair's_order": {"agree": 3, "disagree": 0}}, "all methods": {"on_each_member's_sign": {"agree": 3, "disagree": 0}, "on_each_pair's_order": {"agree": 3, "disagree": 0}}, "HSE06-D3(BJ) against r²SCAN+rVV10": {"on_each_member's_sign": {"agree": 3, "disagree": 0}, "on_each_pair's_order": {"agree": 3, "disagree": 0}, "mean_difference": 0.26, "mean_absolute_difference_as_percent_of_the_mean_size": 15.8, "mean_absolute_difference_in_changes_between_members_as_percent_of_their_mean_size": 9.3}, "rev-vdW-DF2 against r²SCAN+rVV10": {"on_each_member's_sign": {"agree": 3, "disagree": 0}, "on_each_pair's_order": {"agree": 3, "disagree": 0}, "mean_difference": -0.317, "mean_absolute_difference_as_percent_of_the_mean_size": 19.3, "mean_absolute_difference_in_changes_between_members_as_percent_of_their_mean_size": 12.6}, "RPBE against r²SCAN+rVV10": {"on_each_member's_sign": {"agree": 3, "disagree": 0}, "on_each_pair's_order": {"agree": 3, "disagree": 0}, "mean_difference": -0.33, "mean_absolute_difference_as_percent_of_the_mean_size": 20.1, "mean_absolute_difference_in_changes_between_members_as_percent_of_their_mean_size": 4.9}, "CCSD(T) on a cluster against r²SCAN+rVV10": {"on_each_member's_sign": {"agree": 2, "disagree": 0}, "on_each_pair's_order": {"agree": 1, "disagree": 0}, "mean_difference": 0.705, "mean_absolute_difference_as_percent_of_the_mean_size": 31.4, "mean_absolute_difference_in_changes_between_members_as_percent_of_their_mean_size": 20.0}, "ωB97M-V on a cluster against r²SCAN+rVV10": {"on_each_member's_sign": {"agree": 2, "disagree": 0}, "on_each_pair's_order": {"agree": 1, "disagree": 0}, "mean_difference": 0.5, "mean_absolute_difference_as_percent_of_the_mean_size": 22.3, "mean_absolute_difference_in_changes_between_members_as_percent_of_their_mean_size": 200.0}}}, {"quantity": "the largest rise on the whole way from the reactants to the products, any desorption included, in eV", "methods_and_checks": [{"for": ["α-cristobalite SiO₂(101) with 4.9 F per nm²; site 1; (*O)₂SiF₂; bond to *O (a back bond)", "α-cristobalite SiO₂(101) with 4.9 single silanols per nm²; site 1; (*O)₂SiF₂; bond to *O (a back bond)"], "about": "Plane-wave PAW DFT on slabs in the DFT code, with no zero-point terms. A learned potential proposed the structures, r²SCAN+rVV10 converged them, and any other method is a single point on those. For five abstractions of H from silanes and germane by H or Br atoms in the gas, whose measured activation energies are 0.03 to 0.22 eV, r²SCAN+rVV10 and HSE06-D3(BJ) gave no barrier, and CCSD(T) on r²SCAN+rVV10's paths was 67% too low, so all missed our mark. The highest step of one atom's removal didn't predict the measured activation energies of eight whole etches of Si and SiO₂, and missed our mark. Three of those, all by halogens or their atoms, had a stage for which no path to a stable product was found, and the other five were off by 0.8 eV on average (about 80%). RPBE has no dispersion term, so can put a state that dispersion binds, as it does a large adsorbed molecule, far too high. The methods' agreement is therefore also counted without it. A value “on a cluster” is a hybrid's on the slab, corrected to the named method on a cluster that is cut from it, and so isn't independent of that hybrid's."}, {"for": ["β-Si₃N₄(0001) with 6.0 NH₂ and 6.0 NH per nm²; site 1; (*N)₂SiF₂; bond to *N (a back bond)"], "about": "Plane-wave PAW DFT on slabs in the DFT code, with no zero-point terms. A learned potential proposed the structures, r²SCAN+rVV10 converged them, and any other method is a single point on those. For five abstractions of H from silanes and germane by H or Br atoms in the gas, whose measured activation energies are 0.03 to 0.22 eV, r²SCAN+rVV10 and HSE06-D3(BJ) gave no barrier, and CCSD(T) on r²SCAN+rVV10's paths was 67% too low, so all missed our mark. The highest step of one atom's removal didn't predict the measured activation energies of eight whole etches of Si and SiO₂, and missed our mark. Three of those, all by halogens or their atoms, had a stage for which no path to a stable product was found, and the other five were off by 0.8 eV on average (about 80%). RPBE has no dispersion term, so can put a state that dispersion binds, as it does a large adsorbed molecule, far too high. The methods' agreement is therefore also counted without it."}], "members": [{"member": "α-cristobalite SiO₂(101) with 4.9 F per nm²; site 1; (*O)₂SiF₂; bond to *O (a back bond)", "note": "Its own record lists a doubt.", "r²SCAN+rVV10": 2.27, "CCSD(T) on a cluster": 2.98, "HSE06-D3(BJ)": 2.59, "rev-vdW-DF2": 1.89, "RPBE": 1.99, "ωB97M-V on a cluster": 2.82}, {"member": "α-cristobalite SiO₂(101) with 4.9 single silanols per nm²; site 1; (*O)₂SiF₂; bond to *O (a back bond)", "note": "Its own record lists a doubt.", "r²SCAN+rVV10": 2.22, "CCSD(T) on a cluster": 2.92, "HSE06-D3(BJ)": 2.53, "rev-vdW-DF2": 1.82, "RPBE": 1.93, "ωB97M-V on a cluster": 2.67}, {"member": "β-Si₃N₄(0001) with 6.0 NH₂ and 6.0 NH per nm²; site 1; (*N)₂SiF₂; bond to *N (a back bond)", "note": "Its own record lists a doubt.", "r²SCAN+rVV10": 0.44, "HSE06-D3(BJ)": 0.59, "rev-vdW-DF2": 0.27, "RPBE": 0.26}], "agreement": {"margin": 0.03, "all methods but CCSD(T) on a cluster and RPBE and ωB97M-V on a cluster": {"on_each_member's_sign": {"agree": 3, "disagree": 0}, "on_each_pair's_order": {"agree": 3, "disagree": 0}}, "all methods": {"on_each_member's_sign": {"agree": 3, "disagree": 0}, "on_each_pair's_order": {"agree": 3, "disagree": 0}}, "HSE06-D3(BJ) against r²SCAN+rVV10": {"on_each_member's_sign": {"agree": 3, "disagree": 0}, "on_each_pair's_order": {"agree": 3, "disagree": 0}, "mean_difference": 0.26, "mean_absolute_difference_as_percent_of_the_mean_size": 15.8, "mean_absolute_difference_in_changes_between_members_as_percent_of_their_mean_size": 9.3}, "rev-vdW-DF2 against r²SCAN+rVV10": {"on_each_member's_sign": {"agree": 3, "disagree": 0}, "on_each_pair's_order": {"agree": 3, "disagree": 0}, "mean_difference": -0.317, "mean_absolute_difference_as_percent_of_the_mean_size": 19.3, "mean_absolute_difference_in_changes_between_members_as_percent_of_their_mean_size": 12.6}, "RPBE against r²SCAN+rVV10": {"on_each_member's_sign": {"agree": 3, "disagree": 0}, "on_each_pair's_order": {"agree": 3, "disagree": 0}, "mean_difference": -0.25, "mean_absolute_difference_as_percent_of_the_mean_size": 15.2, "mean_absolute_difference_in_changes_between_members_as_percent_of_their_mean_size": 6.0}, "CCSD(T) on a cluster against r²SCAN+rVV10": {"on_each_member's_sign": {"agree": 2, "disagree": 0}, "on_each_pair's_order": {"agree": 1, "disagree": 0}, "mean_difference": 0.705, "mean_absolute_difference_as_percent_of_the_mean_size": 31.4, "mean_absolute_difference_in_changes_between_members_as_percent_of_their_mean_size": 20.0}, "ωB97M-V on a cluster against r²SCAN+rVV10": {"on_each_member's_sign": {"agree": 2, "disagree": 0}, "on_each_pair's_order": {"agree": 1, "disagree": 0}, "mean_difference": 0.5, "mean_absolute_difference_as_percent_of_the_mean_size": 22.3, "mean_absolute_difference_in_changes_between_members_as_percent_of_their_mean_size": 200.0}}}, {"quantity": "the saddle's energy from the gas, in eV", "methods_and_checks": [{"for": ["α-cristobalite SiO₂(101) with 4.9 F per nm²; site 1; (*O)₂SiF₂; bond to *O (a back bond)", "α-cristobalite SiO₂(101) with 4.9 single silanols per nm²; site 1; (*O)₂SiF₂; bond to *O (a back bond)"], "about": "Plane-wave PAW DFT on slabs in the DFT code, with no zero-point terms. A learned potential proposed the structures, r²SCAN+rVV10 converged them, and any other method is a single point on those. For five abstractions of H from silanes and germane by H or Br atoms in the gas, whose measured activation energies are 0.03 to 0.22 eV, r²SCAN+rVV10 and HSE06-D3(BJ) gave no barrier, and CCSD(T) on r²SCAN+rVV10's paths was 67% too low, so all missed our mark. The highest step of one atom's removal didn't predict the measured activation energies of eight whole etches of Si and SiO₂, and missed our mark. Three of those, all by halogens or their atoms, had a stage for which no path to a stable product was found, and the other five were off by 0.8 eV on average (about 80%). RPBE has no dispersion term, so can put a state that dispersion binds, as it does a large adsorbed molecule, far too high. The methods' agreement is therefore also counted without it. A value “on a cluster” is a hybrid's on the slab, corrected to the named method on a cluster that is cut from it, and so isn't independent of that hybrid's."}, {"for": ["β-Si₃N₄(0001) with 6.0 NH₂ and 6.0 NH per nm²; site 1; (*N)₂SiF₂; bond to *N (a back bond)"], "about": "Plane-wave PAW DFT on slabs in the DFT code, with no zero-point terms. A learned potential proposed the structures, r²SCAN+rVV10 converged them, and any other method is a single point on those. For five abstractions of H from silanes and germane by H or Br atoms in the gas, whose measured activation energies are 0.03 to 0.22 eV, r²SCAN+rVV10 and HSE06-D3(BJ) gave no barrier, and CCSD(T) on r²SCAN+rVV10's paths was 67% too low, so all missed our mark. The highest step of one atom's removal didn't predict the measured activation energies of eight whole etches of Si and SiO₂, and missed our mark. Three of those, all by halogens or their atoms, had a stage for which no path to a stable product was found, and the other five were off by 0.8 eV on average (about 80%). RPBE has no dispersion term, so can put a state that dispersion binds, as it does a large adsorbed molecule, far too high. The methods' agreement is therefore also counted without it."}], "members": [{"member": "α-cristobalite SiO₂(101) with 4.9 F per nm²; site 1; (*O)₂SiF₂; bond to *O (a back bond)", "note": "Its own record lists a doubt.", "r²SCAN+rVV10": 2.19, "CCSD(T) on a cluster": 2.95, "HSE06-D3(BJ)": 2.55, "rev-vdW-DF2": 1.82, "RPBE": 1.99, "ωB97M-V on a cluster": 2.81}, {"member": "α-cristobalite SiO₂(101) with 4.9 single silanols per nm²; site 1; (*O)₂SiF₂; bond to *O (a back bond)", "note": "Its own record lists a doubt.", "r²SCAN+rVV10": 2.14, "CCSD(T) on a cluster": 2.89, "HSE06-D3(BJ)": 2.49, "rev-vdW-DF2": 1.75, "RPBE": 1.93, "ωB97M-V on a cluster": 2.66}, {"member": "β-Si₃N₄(0001) with 6.0 NH₂ and 6.0 NH per nm²; site 1; (*N)₂SiF₂; bond to *N (a back bond)", "note": "Its own record lists a doubt.", "r²SCAN+rVV10": 0.28, "HSE06-D3(BJ)": 0.58, "rev-vdW-DF2": 0.03, "RPBE": 0.26}], "agreement": {"margin": 0.03, "all methods but CCSD(T) on a cluster and RPBE and ωB97M-V on a cluster": {"on_each_member's_sign": {"agree": 2, "disagree": 0, "too_close_to_tell": 1}, "on_each_pair's_order": {"agree": 3, "disagree": 0}}, "all methods": {"on_each_member's_sign": {"agree": 2, "disagree": 0, "too_close_to_tell": 1}, "on_each_pair's_order": {"agree": 3, "disagree": 0}}, "HSE06-D3(BJ) against r²SCAN+rVV10": {"on_each_member's_sign": {"agree": 3, "disagree": 0}, "on_each_pair's_order": {"agree": 3, "disagree": 0}, "mean_difference": 0.337, "mean_absolute_difference_as_percent_of_the_mean_size": 21.9, "mean_absolute_difference_in_changes_between_members_as_percent_of_their_mean_size": 3.1}, "rev-vdW-DF2 against r²SCAN+rVV10": {"on_each_member's_sign": {"agree": 2, "disagree": 0, "too_close_to_tell": 1}, "on_each_pair's_order": {"agree": 3, "disagree": 0}, "mean_difference": -0.337, "mean_absolute_difference_as_percent_of_the_mean_size": 21.9, "mean_absolute_difference_in_changes_between_members_as_percent_of_their_mean_size": 7.3}, "RPBE against r²SCAN+rVV10": {"on_each_member's_sign": {"agree": 3, "disagree": 0}, "on_each_pair's_order": {"agree": 3, "disagree": 0}, "mean_difference": -0.143, "mean_absolute_difference_as_percent_of_the_mean_size": 9.3, "mean_absolute_difference_in_changes_between_members_as_percent_of_their_mean_size": 9.9}, "CCSD(T) on a cluster against r²SCAN+rVV10": {"on_each_member's_sign": {"agree": 2, "disagree": 0}, "on_each_pair's_order": {"agree": 1, "disagree": 0}, "mean_difference": 0.755, "mean_absolute_difference_as_percent_of_the_mean_size": 34.9, "mean_absolute_difference_in_changes_between_members_as_percent_of_their_mean_size": 20.0}, "ωB97M-V on a cluster against r²SCAN+rVV10": {"on_each_member's_sign": {"agree": 2, "disagree": 0}, "on_each_pair's_order": {"agree": 1, "disagree": 0}, "mean_difference": 0.57, "mean_absolute_difference_as_percent_of_the_mean_size": 26.3, "mean_absolute_difference_in_changes_between_members_as_percent_of_their_mean_size": 200.0}}}, {"quantity": "the adsorption energy, in eV", "methods_and_checks": [{"for": ["α-cristobalite SiO₂(101) with 4.9 F per nm²; site 1; (*O)₂SiF₂; bond to *O (a back bond)", "α-cristobalite SiO₂(101) with 4.9 single silanols per nm²; site 1; (*O)₂SiF₂; bond to *O (a back bond)"], "about": "Plane-wave PAW DFT on slabs in the DFT code, with no zero-point terms. A learned potential proposed the structures, r²SCAN+rVV10 converged them, and any other method is a single point on those. For five abstractions of H from silanes and germane by H or Br atoms in the gas, whose measured activation energies are 0.03 to 0.22 eV, r²SCAN+rVV10 and HSE06-D3(BJ) gave no barrier, and CCSD(T) on r²SCAN+rVV10's paths was 67% too low, so all missed our mark. The highest step of one atom's removal didn't predict the measured activation energies of eight whole etches of Si and SiO₂, and missed our mark. Three of those, all by halogens or their atoms, had a stage for which no path to a stable product was found, and the other five were off by 0.8 eV on average (about 80%). RPBE has no dispersion term, so can put a state that dispersion binds, as it does a large adsorbed molecule, far too high. The methods' agreement is therefore also counted without it. A value “on a cluster” is a hybrid's on the slab, corrected to the named method on a cluster that is cut from it, and so isn't independent of that hybrid's."}, {"for": ["β-Si₃N₄(0001) with 6.0 NH₂ and 6.0 NH per nm²; site 1; (*N)₂SiF₂; bond to *N (a back bond)"], "about": "Plane-wave PAW DFT on slabs in the DFT code, with no zero-point terms. A learned potential proposed the structures, r²SCAN+rVV10 converged them, and any other method is a single point on those. For five abstractions of H from silanes and germane by H or Br atoms in the gas, whose measured activation energies are 0.03 to 0.22 eV, r²SCAN+rVV10 and HSE06-D3(BJ) gave no barrier, and CCSD(T) on r²SCAN+rVV10's paths was 67% too low, so all missed our mark. The highest step of one atom's removal didn't predict the measured activation energies of eight whole etches of Si and SiO₂, and missed our mark. Three of those, all by halogens or their atoms, had a stage for which no path to a stable product was found, and the other five were off by 0.8 eV on average (about 80%). RPBE has no dispersion term, so can put a state that dispersion binds, as it does a large adsorbed molecule, far too high. The methods' agreement is therefore also counted without it."}], "members": [{"member": "α-cristobalite SiO₂(101) with 4.9 F per nm²; site 1; (*O)₂SiF₂; bond to *O (a back bond)", "note": "Its own record lists a doubt.", "r²SCAN+rVV10": -0.08, "CCSD(T) on a cluster": -0.03, "HSE06-D3(BJ)": -0.04, "rev-vdW-DF2": -0.07, "RPBE": 0.07, "ωB97M-V on a cluster": -0.01}, {"member": "α-cristobalite SiO₂(101) with 4.9 single silanols per nm²; site 1; (*O)₂SiF₂; bond to *O (a back bond)", "note": "Its own record lists a doubt.", "r²SCAN+rVV10": -0.08, "CCSD(T) on a cluster": -0.03, "HSE06-D3(BJ)": -0.03, "rev-vdW-DF2": -0.07, "RPBE": 0.08, "ωB97M-V on a cluster": -0.01}, {"member": "β-Si₃N₄(0001) with 6.0 NH₂ and 6.0 NH per nm²; site 1; (*N)₂SiF₂; bond to *N (a back bond)", "note": "Its own record lists a doubt.", "r²SCAN+rVV10": -0.16, "HSE06-D3(BJ)": -0.01, "rev-vdW-DF2": -0.24, "RPBE": 0.1}], "agreement": {"margin": 0.03, "all methods but CCSD(T) on a cluster and RPBE and ωB97M-V on a cluster": {"on_each_member's_sign": {"agree": 1, "disagree": 0, "too_close_to_tell": 2}, "on_each_pair's_order": {"agree": 0, "disagree": 0, "too_close_to_tell": 3}}, "all methods": {"on_each_member's_sign": {"agree": 0, "disagree": 3}, "on_each_pair's_order": {"agree": 0, "disagree": 0, "too_close_to_tell": 3}}, "HSE06-D3(BJ) against r²SCAN+rVV10": {"on_each_member's_sign": {"agree": 1, "disagree": 0, "too_close_to_tell": 2}, "on_each_pair's_order": {"agree": 0, "disagree": 0, "too_close_to_tell": 3}, "mean_difference": 0.08, "mean_absolute_difference_as_percent_of_the_mean_size": 75.0, "mean_absolute_difference_in_changes_between_members_as_percent_of_their_mean_size": 137.5}, "rev-vdW-DF2 against r²SCAN+rVV10": {"on_each_member's_sign": {"agree": 3, "disagree": 0}, "on_each_pair's_order": {"agree": 2, "disagree": 0, "too_close_to_tell": 1}, "mean_difference": -0.02, "mean_absolute_difference_as_percent_of_the_mean_size": 31.2, "mean_absolute_difference_in_changes_between_members_as_percent_of_their_mean_size": 112.5}, "RPBE against r²SCAN+rVV10": {"on_each_member's_sign": {"agree": 0, "disagree": 3}, "on_each_pair's_order": {"agree": 0, "disagree": 0, "too_close_to_tell": 3}, "mean_difference": 0.19, "mean_absolute_difference_as_percent_of_the_mean_size": 178.1, "mean_absolute_difference_in_changes_between_members_as_percent_of_their_mean_size": 137.5}, "CCSD(T) on a cluster against r²SCAN+rVV10": {"on_each_member's_sign": {"agree": 0, "disagree": 0, "too_close_to_tell": 2}, "on_each_pair's_order": {"agree": 0, "disagree": 0, "too_close_to_tell": 1}, "mean_difference": 0.05, "mean_absolute_difference_as_percent_of_the_mean_size": 62.5, "mean_absolute_difference_in_changes_between_members_as_percent_of_their_mean_size": null}, "ωB97M-V on a cluster against r²SCAN+rVV10": {"on_each_member's_sign": {"agree": 0, "disagree": 0, "too_close_to_tell": 2}, "on_each_pair's_order": {"agree": 0, "disagree": 0, "too_close_to_tell": 1}, "mean_difference": 0.07, "mean_absolute_difference_as_percent_of_the_mean_size": 87.5, "mean_absolute_difference_in_changes_between_members_as_percent_of_their_mean_size": null}}}, {"quantity": "the reaction energy, in eV", "methods_and_checks": [{"for": ["α-cristobalite SiO₂(101) with 4.9 F per nm²; site 1; (*O)₂SiF₂; bond to *O (a back bond)", "α-cristobalite SiO₂(101) with 4.9 single silanols per nm²; site 1; (*O)₂SiF₂; bond to *O (a back bond)"], "about": "Plane-wave PAW DFT on slabs in the DFT code, with no zero-point terms. A learned potential proposed the structures, r²SCAN+rVV10 converged them, and any other method is a single point on those. For five abstractions of H from silanes and germane by H or Br atoms in the gas, whose measured activation energies are 0.03 to 0.22 eV, r²SCAN+rVV10 and HSE06-D3(BJ) gave no barrier, and CCSD(T) on r²SCAN+rVV10's paths was 67% too low, so all missed our mark. The highest step of one atom's removal didn't predict the measured activation energies of eight whole etches of Si and SiO₂, and missed our mark. Three of those, all by halogens or their atoms, had a stage for which no path to a stable product was found, and the other five were off by 0.8 eV on average (about 80%). RPBE has no dispersion term, so can put a state that dispersion binds, as it does a large adsorbed molecule, far too high. The methods' agreement is therefore also counted without it. A value “on a cluster” is a hybrid's on the slab, corrected to the named method on a cluster that is cut from it, and so isn't independent of that hybrid's."}, {"for": ["β-Si₃N₄(0001) with 6.0 NH₂ and 6.0 NH per nm²; site 1; (*N)₂SiF₂; bond to *N (a back bond)"], "about": "Plane-wave PAW DFT on slabs in the DFT code, with no zero-point terms. A learned potential proposed the structures, r²SCAN+rVV10 converged them, and any other method is a single point on those. For five abstractions of H from silanes and germane by H or Br atoms in the gas, whose measured activation energies are 0.03 to 0.22 eV, r²SCAN+rVV10 and HSE06-D3(BJ) gave no barrier, and CCSD(T) on r²SCAN+rVV10's paths was 67% too low, so all missed our mark. The highest step of one atom's removal didn't predict the measured activation energies of eight whole etches of Si and SiO₂, and missed our mark. Three of those, all by halogens or their atoms, had a stage for which no path to a stable product was found, and the other five were off by 0.8 eV on average (about 80%). RPBE has no dispersion term, so can put a state that dispersion binds, as it does a large adsorbed molecule, far too high. The methods' agreement is therefore also counted without it."}], "members": [{"member": "α-cristobalite SiO₂(101) with 4.9 F per nm²; site 1; (*O)₂SiF₂; bond to *O (a back bond)", "note": "Its own record lists a doubt. It's to the lowest product found. The path's own is +1.73 eV in r²SCAN+rVV10.", "r²SCAN+rVV10": 1.66, "CCSD(T) on a cluster": 1.88, "HSE06-D3(BJ)": 1.74, "rev-vdW-DF2": 1.46, "RPBE": 1.37, "ωB97M-V on a cluster": 1.77}, {"member": "α-cristobalite SiO₂(101) with 4.9 single silanols per nm²; site 1; (*O)₂SiF₂; bond to *O (a back bond)", "note": "Its own record lists a doubt.", "r²SCAN+rVV10": 1.73, "CCSD(T) on a cluster": 1.96, "HSE06-D3(BJ)": 1.84, "rev-vdW-DF2": 1.55, "RPBE": 1.42, "ωB97M-V on a cluster": 1.86}, {"member": "β-Si₃N₄(0001) with 6.0 NH₂ and 6.0 NH per nm²; site 1; (*N)₂SiF₂; bond to *N (a back bond)", "note": "Its own record lists a doubt. It's to the lowest product found. The path's own is +0.25 eV in r²SCAN+rVV10. The lowest product also has Si85–N99 parted, which its energy includes. ", "r²SCAN+rVV10": 0.04, "HSE06-D3(BJ)": 0.3, "rev-vdW-DF2": -0.15, "RPBE": -0.39}], "agreement": {"margin": 0.03, "all methods but CCSD(T) on a cluster and RPBE and ωB97M-V on a cluster": {"on_each_member's_sign": {"agree": 2, "disagree": 1}, "on_each_pair's_order": {"agree": 3, "disagree": 0}}, "all methods": {"on_each_member's_sign": {"agree": 2, "disagree": 1}, "on_each_pair's_order": {"agree": 3, "disagree": 0}}, "HSE06-D3(BJ) against r²SCAN+rVV10": {"on_each_member's_sign": {"agree": 3, "disagree": 0}, "on_each_pair's_order": {"agree": 3, "disagree": 0}, "mean_difference": 0.15, "mean_absolute_difference_as_percent_of_the_mean_size": 13.1, "mean_absolute_difference_in_changes_between_members_as_percent_of_their_mean_size": 10.7}, "rev-vdW-DF2 against r²SCAN+rVV10": {"on_each_member's_sign": {"agree": 2, "disagree": 1}, "on_each_pair's_order": {"agree": 3, "disagree": 0}, "mean_difference": -0.19, "mean_absolute_difference_as_percent_of_the_mean_size": 16.6, "mean_absolute_difference_in_changes_between_members_as_percent_of_their_mean_size": 1.2}, "RPBE against r²SCAN+rVV10": {"on_each_member's_sign": {"agree": 2, "disagree": 1}, "on_each_pair's_order": {"agree": 3, "disagree": 0}, "mean_difference": -0.343, "mean_absolute_difference_as_percent_of_the_mean_size": 30.0, "mean_absolute_difference_in_changes_between_members_as_percent_of_their_mean_size": 8.3}, "CCSD(T) on a cluster against r²SCAN+rVV10": {"on_each_member's_sign": {"agree": 2, "disagree": 0}, "on_each_pair's_order": {"agree": 1, "disagree": 0}, "mean_difference": 0.225, "mean_absolute_difference_as_percent_of_the_mean_size": 13.3, "mean_absolute_difference_in_changes_between_members_as_percent_of_their_mean_size": 14.3}, "ωB97M-V on a cluster against r²SCAN+rVV10": {"on_each_member's_sign": {"agree": 2, "disagree": 0}, "on_each_pair's_order": {"agree": 1, "disagree": 0}, "mean_difference": 0.12, "mean_absolute_difference_as_percent_of_the_mean_size": 7.1, "mean_absolute_difference_in_changes_between_members_as_percent_of_their_mean_size": 28.6}}}]}